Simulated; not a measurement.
{"material": "amorphous SiO₂/largely crystalline HfO₂ with an oxide layer of 50% Sc and 50% Tc", "family": "dipole layers between amorphous silica and largely crystalline hafnia", "design": {"dopant": "Sc", "codopant": "Tc", "share": 50}, "added_cations_1e14_per_cm2": {"Sc": 3.63, "Tc": 3.63}, "method": "Learned potentials made this structure. NEP89 quenched the two films, and PET-MAD relaxed them, and then, with every mass set to 25 u, melted the middle of the stack at 5000 K, held it at 3200 K for 4.5 ps, cooled it to 1400 K in 9 ps and then to 100 K, and relaxed it. r²SCAN at 500 eV (PAW, Γ point, dipole correction) then relaxed it for up to 12 steps, towards 0.12 eV/Å. Atoms tagged 0 stayed where the potentials put them, and those tagged 2 moved as one body. The undoped stacks' and crystalline oxides' values were calculated beforehand in the DFT code, with the same PAW files. A threshold shift is the vacuum step of a blank, which is the same stack with a layer of HfO₂, less this stack's. In trials with Tc alone, no chain of bonds joined the silica to the hafnia in 8 of 11 cells. The shift of such a cell is that of two separate faces with the oxide between them, and not of a bonded gate stack.", "check_against_measurements": "This method missed its check: for six elements, differences between mean shifts were 0.32 V off, where 0.25 was allowed and predicting no change gives 0.44. That supports a large change's direction, and not its size. The other quantities are unchecked. Measured with Sc alone, in other stacks: −0.05 V for a whole film of its oxide, with fixed charge taken out (Adachi et al., ECS Transactions 11(4), 157, 2007). No measured shift was compared for Tc.", "limits": "There is no silicon channel, gate metal or fixed charge, and the layer was put at the interface by hand. The potentials have no explicit long-range electrostatics. PET-MAD's energies favour large dipoles more than r²SCAN's do, so it probably exaggerates differences between layers. The slab's free faces can set its gap. The melt's height is fixed by an assumed volume for each oxide, which the added thickness mostly repeats.", "note": "This is one small glass. Its step scatters from glass to glass by 0.6 to 1.2 V, depending on the layer, so only the mean of many is a prediction. A state's shares are as the DFT code divides it among the atoms, and another division would give other shares.", "zero_of_the_shifts": "The blank only adds HfO₂ to HfO₂, which should shift nothing, yet its vacuum step lies 0.26 ± 0.05 V from that of the stack with no layer, for an unknown cause. So the zero of these shifts is unsure by about that much, and those from the blank were mostly more negative than the measured ones. This layer's mean shift is negative from the blank and positive from the stack with no layer, so the calculation doesn't show which way it moves a threshold.", "threshold_shift_of_all_cells_V": {"mean": -0.241, "standard_error": 0.084, "cells": 105, "mean_from_the_stack_with_no_layer": 0.039}, "r2SCAN": {"vacuum_step_hafnia_less_silica_eV": -3.283, "slab_gap_eV": 0.224, "highest_filled_state_shares": {"Si": 0.03, "O": 0.95, "Hf": 0.0, "Sc": 0.02, "Tc": 0.0}, "lowest_empty_state_shares": {"Si": 0.0, "O": 0.46, "Hf": 0.03, "Sc": 0.01, "Tc": 0.5}, "threshold_shift_V": 0.881, "largest_force_left_eV_per_angstrom": 0.083, "dopants": {"Sc": {"effective_coordination_number": 4.68, "oxygen_bond_angstrom": 2.052, "share_of_its_oxygens_on_Si": 0.39, "share_of_its_oxygens_on_Hf": 0.56}, "Tc": {"effective_coordination_number": 4.2, "oxygen_bond_angstrom": 1.746, "share_of_its_oxygens_on_Si": 0.0, "share_of_its_oxygens_on_Hf": 0.67}}, "Si_O_Si_bridges": 42, "oxygens_on_one_Si": 12, "O_O_bonds": 0}, "structure_from_the_learned_potentials": {"cell_angstrom": [10.5, 10.5, 31.0], "elements": "Si O O O O O Si Si Si O O Si O O O O Si O Si O O Si Si O O O Si O O Si O O Si Si O Si O Si O O Si Si Si O O O O O Si O O O O O O O O O Si O O O Si O Si O Si O O O Si O Hf Hf Hf O O O O O O O O O O O O Hf Hf Hf O O Hf Hf Hf O Hf Hf O Hf Hf O O O O O Hf O O O Hf Hf O Hf O O O Hf O Hf O O O O O O O O Hf O O O O O O Hf Hf Hf O Hf O O O O O O O O Sc O O O Tc Tc Sc Tc O O O Tc O O O O Sc O O O Sc O O O", "tags": "1110001011101001010110000001010001111000110010010101001010110110100101012222112221122111111211222121212111221111211122122111122222122121222111221111111111111111111111111111", "positions_angstrom": [[9.991, 2.235, 13.347], [6.28, 8.108, 13.756], [4.975, 0.352, 10.444], [1.648, 9.165, 5.793], [3.771, 7.743, 5.415], [7.476, 1.032, 6.056], [7.675, 1.786, 15.475], [8.667, 5.42, 8.469], [7.844, 5.111, 11.132], [0.841, 1.273, 13.507], [7.61, 0.702, 10.227], [5.131, 8.196, 6.202], [0.916, 1.89, 20.105], [7.151, 5.95, 8.349], [3.136, 3.356, 7.358], [9.028, 5.142, 10.017], [9.757, 3.975, 6.447], [8.035, 4.15, 12.415], [4.71, 3.02, 7.33], [6.583, 4.346, 10.383], [1.854, 4.598, 9.309], [0.182, 9.459, 6.409], [2.316, 7.725, 6.111], [6.136, 0.165, 8.078], [9.752, 8.157, 6.072], [8.655, 4.036, 7.635], [6.038, 0.501, 6.519], [3.36, 0.801, 12.496], [9.465, 2.635, 5.642], [2.758, 5.398, 10.4], [4.958, 1.707, 6.392], [1.26, 6.576, 5.692], [10.224, 6.617, 6.257], [4.91, 0.858, 11.97], [6.948, 5.121, 14.888], [5.254, 3.482, 10.327], [3.145, 6.442, 17.912], [5.891, 5.716, 7.36], [1.317, 1.88, 8.66], [0.708, 3.971, 7.164], [6.333, 10.334, 9.652], [1.512, 3.991, 12.469], [0.189, 0.71, 8.819], [9.818, 6.382, 7.828], [7.539, 6.569, 11.636], [0.458, 9.828, 7.985], [9.933, 0.17, 5.693], [5.366, 2.496, 11.727], [9.016, 1.282, 6.41], [2.624, 3.269, 13.489], [6.062, 6.858, 6.186], [10.307, 0.35, 10.315], [9.345, 1.273, 8.03], [4.539, 5.926, 8.252], [3.222, 6.942, 10.041], [2.402, 7.455, 7.722], [9.024, 2.114, 14.638], [9.585, 5.311, 5.519], [2.178, 1.833, 12.757], [1.881, 5.407, 11.795], [4.741, 8.423, 7.773], [6.495, 8.814, 10.088], [4.51, 6.5, 17.056], [5.104, 2.772, 8.875], [8.912, 0.405, 11.186], [5.697, 9.625, 5.696], [1.774, 3.389, 8.229], [6.086, 2.175, 21.891], [5.662, 4.224, 6.761], [3.996, 4.404, 10.624], [3.788, 7.325, 8.528], [8.719, 9.569, 12.023], [4.418, 4.521, 25.145], [7.918, 9.774, 25.163], [6.167, 1.857, 24.048], [7.918, 0.742, 23.771], [1.387, 9.778, 19.743], [8.953, 10.065, 18.605], [6.169, 8.479, 25.532], [4.418, 3.268, 23.56], [7.921, 8.523, 23.578], [0.061, 3.786, 16.139], [0.054, 3.784, 13.168], [6.165, 5.668, 25.578], [6.164, 0.422, 25.584], [9.653, 7.342, 21.867], [10.488, 4.661, 18.732], [6.35, 3.809, 13.302], [4.336, 8.674, 21.539], [8.057, 8.674, 21.506], [4.638, 10.386, 20.504], [4.418, 0.741, 23.763], [2.656, 0.694, 20.336], [9.527, 6.151, 20.019], [4.417, 9.775, 25.16], [0.917, 0.742, 23.764], [0.917, 4.522, 25.15], [4.452, 3.587, 21.432], [4.42, 8.521, 23.577], [2.888, 6.226, 19.88], [7.916, 4.521, 25.149], [4.329, 0.423, 15.717], [2.667, 0.425, 25.581], [9.574, 2.077, 21.876], [2.745, 2.121, 21.917], [7.831, 4.946, 19.877], [2.669, 7.111, 24.057], [9.664, 3.229, 25.524], [9.857, 4.646, 21.377], [7.362, 0.239, 15.618], [6.182, 6.113, 20.138], [0.99, 8.615, 21.327], [9.67, 8.481, 25.534], [6.434, 4.371, 16.627], [6.187, 0.644, 18.413], [4.508, 4.932, 19.892], [7.918, 5.996, 23.765], [9.667, 1.86, 24.052], [10.004, 9.237, 16.129], [9.669, 7.112, 24.058], [2.669, 5.67, 25.578], [6.123, 4.788, 21.748], [2.758, 7.32, 21.848], [9.816, 2.145, 18.207], [2.41, 4.563, 21.077], [2.669, 3.23, 25.516], [0.913, 3.269, 23.566], [9.668, 0.424, 25.585], [2.668, 1.858, 24.047], [7.917, 3.269, 23.563], [2.623, 9.845, 21.875], [9.667, 5.67, 25.578], [0.919, 5.994, 23.764], [9.754, 9.84, 21.278], [0.918, 8.52, 23.576], [9.557, 1.004, 20.072], [0.917, 9.776, 25.159], [6.168, 7.112, 24.057], [6.166, 3.227, 25.517], [0.876, 3.364, 21.503], [7.818, 2.722, 16.837], [7.754, 2.11, 19.925], [4.419, 5.994, 23.76], [2.668, 8.482, 25.53], [5.058, 5.176, 13.042], [2.473, 2.418, 16.088], [4.611, 5.24, 15.992], [5.799, 0.107, 13.053], [7.156, 8.416, 11.914], [7.876, 7.482, 19.934], [4.632, 2.245, 19.891], [4.949, 2.816, 17.223], [3.751, 1.632, 16.8], [9.613, 3.742, 17.498], [5.458, 6.448, 14.434], [9.038, 8.756, 17.405], [9.108, 1.722, 12.11], [6.34, 2.571, 14.883], [7.115, 10.331, 20.919], [6.106, 1.084, 20.017], [0.965, 6.974, 20.045], [3.143, 0.859, 18.228], [7.508, 8.345, 16.804], [5.884, 6.006, 17.941], [5.903, 9.615, 14.92], [4.808, 7.763, 16.061], [9.746, 7.327, 18.088], [6.18, 7.613, 21.902], [7.849, 3.589, 21.466], [1.627, 2.674, 11.434], [8.347, 4.99, 17.283], [4.502, 7.511, 19.938]]}, "structure_after_r2SCAN": {"cell_angstrom": [10.5, 10.5, 31.0], "elements": "Si O O O O O Si Si Si O O Si O O O O Si O Si O O Si Si O O O Si O O Si O O Si Si O Si O Si O O Si Si Si O O O O O Si O O O O O O O O O Si O O O Si O Si O Si O O O Si O Hf Hf Hf O O O O O O O O O O O O Hf Hf Hf O O Hf Hf Hf O Hf Hf O Hf Hf O O O O O Hf O O O Hf Hf O Hf O O O Hf O Hf O O O O O O O O Hf O O O O O O Hf Hf Hf O Hf O O O O O O O O Sc O O O Tc Tc Sc Tc O O O Tc O O O O Sc O O O Sc O O O", "tags": "1110001011101001010110000001010001111000110010010101001010110110100101012222112221122111111211222121212111221111211122122111122222122121222111221111111111111111111111111111", "positions_angstrom": [[9.999, 2.265, 13.36], [6.251, 8.258, 13.734], [5.035, 0.347, 10.512], [1.648, 9.165, 5.793], [3.771, 7.743, 5.415], [7.476, 1.032, 6.056], [7.778, 1.886, 15.594], [8.667, 5.42, 8.469], [7.841, 5.092, 11.133], [0.845, 1.299, 13.52], [7.623, 0.739, 10.234], [5.131, 8.196, 6.202], [1.344, 2.279, 20.165], [7.151, 5.95, 8.349], [3.136, 3.356, 7.358], [9.022, 5.13, 10.025], [9.757, 3.975, 6.447], [7.977, 4.108, 12.415], [4.71, 3.02, 7.33], [6.562, 4.398, 10.372], [1.86, 4.598, 9.313], [0.182, 9.459, 6.409], [2.316, 7.725, 6.111], [6.136, 0.165, 8.078], [9.752, 8.157, 6.072], [8.655, 4.036, 7.635], [6.038, 0.501, 6.519], [3.354, 0.841, 12.468], [9.465, 2.635, 5.642], [2.746, 5.423, 10.391], [4.958, 1.707, 6.392], [1.26, 6.576, 5.692], [10.224, 6.617, 6.257], [4.917, 0.952, 11.991], [7.058, 5.254, 14.9], [5.241, 3.53, 10.305], [3.467, 6.645, 18.156], [5.891, 5.716, 7.36], [1.317, 1.88, 8.66], [0.708, 3.971, 7.164], [6.367, 10.353, 9.648], [1.496, 4.019, 12.458], [0.189, 0.71, 8.819], [9.818, 6.382, 7.828], [7.574, 6.538, 11.699], [0.458, 9.828, 7.985], [9.933, 0.17, 5.693], [5.349, 2.573, 11.726], [9.016, 1.282, 6.41], [2.61, 3.294, 13.477], [6.062, 6.858, 6.186], [10.306, 0.368, 10.325], [9.345, 1.273, 8.03], [4.539, 5.926, 8.252], [3.225, 6.961, 10.047], [2.402, 7.455, 7.722], [9.079, 2.17, 14.688], [9.585, 5.311, 5.519], [2.164, 1.859, 12.741], [1.863, 5.428, 11.786], [4.741, 8.423, 7.773], [6.547, 8.83, 10.081], [4.788, 6.655, 17.223], [5.104, 2.772, 8.875], [8.92, 0.432, 11.193], [5.697, 9.625, 5.696], [1.774, 3.389, 8.229], [6.356, 2.254, 22.092], [5.662, 4.224, 6.761], [3.994, 4.448, 10.652], [3.788, 7.325, 8.528], [8.712, 9.601, 12.038], [4.764, 4.647, 25.31], [8.264, 9.9, 25.328], [6.514, 1.983, 24.213], [8.264, 0.868, 23.935], [1.288, 10.228, 20.035], [9.161, 10.1, 18.982], [6.515, 8.605, 25.697], [4.765, 3.394, 23.725], [8.267, 8.649, 23.742], [0.204, 3.678, 16.298], [0.046, 3.819, 13.178], [6.512, 5.794, 25.742], [6.51, 0.548, 25.749], [9.964, 7.459, 22.038], [10.737, 4.844, 18.779], [6.325, 3.843, 13.356], [4.759, 8.888, 21.677], [8.311, 8.752, 21.679], [4.762, 10.576, 20.507], [4.764, 0.867, 23.928], [2.892, 0.906, 20.484], [9.863, 6.272, 20.121], [4.763, 9.901, 25.324], [1.263, 0.868, 23.928], [1.264, 4.648, 25.315], [4.8, 3.729, 21.626], [4.766, 8.647, 23.741], [3.241, 6.418, 20.125], [8.262, 4.647, 25.313], [4.438, 0.559, 15.895], [3.014, 0.551, 25.746], [10.045, 2.202, 22.026], [3.116, 2.248, 22.056], [8.18, 4.965, 19.973], [3.015, 7.237, 24.222], [10.01, 3.355, 25.688], [10.178, 4.796, 21.516], [7.398, 0.354, 15.744], [6.528, 6.184, 20.245], [1.219, 8.771, 21.556], [10.017, 8.607, 25.698], [6.652, 4.494, 16.634], [6.551, 0.656, 18.684], [4.807, 5.063, 20.084], [8.264, 6.122, 23.93], [10.013, 1.986, 24.217], [10.196, 9.532, 16.42], [10.015, 7.238, 24.223], [3.016, 5.796, 25.743], [6.512, 4.833, 21.863], [3.136, 7.504, 22.027], [9.91, 2.322, 18.535], [2.789, 4.773, 21.389], [3.015, 3.356, 25.68], [1.259, 3.395, 23.731], [10.015, 0.55, 25.749], [3.014, 1.984, 24.211], [8.263, 3.395, 23.728], [2.893, 9.947, 21.904], [10.014, 5.796, 25.743], [1.265, 6.12, 23.929], [9.906, 9.985, 21.623], [1.264, 8.646, 23.741], [10.16, 1.048, 20.237], [1.264, 9.902, 25.324], [6.514, 7.238, 24.221], [6.512, 3.353, 25.682], [1.227, 3.583, 21.681], [8.016, 2.808, 16.958], [8.081, 1.866, 20.34], [4.765, 6.12, 23.924], [3.014, 8.608, 25.695], [5.074, 5.245, 13.163], [2.714, 2.675, 16.208], [4.807, 5.378, 16.171], [5.794, 0.391, 13.197], [7.202, 8.39, 11.889], [8.202, 7.541, 20.089], [5.121, 2.425, 19.997], [5.188, 2.912, 17.38], [3.926, 1.816, 16.948], [9.767, 3.85, 17.649], [5.546, 6.57, 14.494], [9.285, 8.898, 17.666], [9.104, 1.733, 12.146], [6.454, 2.753, 15.071], [6.89, 10.177, 21.342], [6.397, 1.16, 20.269], [1.29, 7.199, 20.241], [3.276, 1.081, 18.396], [7.77, 8.473, 17.084], [6.16, 6.121, 18.086], [5.951, 9.786, 14.907], [5.066, 7.898, 16.205], [10.077, 7.453, 18.244], [6.509, 7.598, 22.096], [8.236, 3.672, 21.623], [1.595, 2.698, 11.431], [8.57, 5.119, 17.29], [4.886, 7.675, 20.131]]}, "run_times": ["melt and quench of 2 cells with the learned potential PET-MAD, 64 runs (172 atoms): 2,296 to 7,483 s each on 4 vCPUs (AMD EPYC, Intel Xeon).", "r²SCAN relaxation, 128 runs (172 atoms): 174 to 1,281 s each on 16 vCPUs (AMD EPYC, Intel Xeon).", "HSE06 single point, 4 runs (172 atoms): 741 to 2,002 s each on 16 vCPUs (AMD EPYC, Intel Xeon)."]}